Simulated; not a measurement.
{"formula": "Ni2PdPt2", "space_group": "C2/m", "property": "magnetic moments under pressure", "method": {"name": "r²SCAN, from cells of slightly less and more volume with the shape and atoms relaxed, at 0 K", "program": "dft", "known_error": "In our tests of r²SCAN on three strongly magnetic metals, the net moment's fall with pressure was within 12% of the measured one in two of them, but three times too small in YFe₂, and in 29 crystals whose d ln m/d ln V was 1 or more, another meta-GGA found no magnetic order in half, and typically differed by a factor of two in the rest."}, "notes": ["The values leave out spin–orbit coupling.", "The remaining notes are on the crystal's structure and ground state.", "r²SCAN can give a metal moments that are too large, or that the real one lacks, and can choose the wrong order."], "structure": {"cell": {"a": 8.413, "b": 3.803, "c": 5.856, "beta": 133.52}, "sites": [["Ni", "4i", 0.4069, 0, 0.2117], ["Pd", "2a", 0, 0, 0], ["Pt", "4i", 0.2004, 0, 0.6156]], "relaxed_in": "r²SCAN", "starting_structure": "a calculated one from the Alexandria database"}, "values": {"log_moment_slope_with_log_volume": 0.39, "hydrostatic_bulk_modulus_GPa": 212}, "ground_state": {"method": "r²SCAN", "program": "dft", "energy_above_hull_meV_per_atom": 49, "magnetic_order": "ferromagnetic"}, "notes_on_the_results": {"notes": ["With 2% less and more volume (steps of 0.02 in ln V), and the shape and atoms relaxed, in the same magnetic order, the pressure changes by +4.47 and −4.00 GPa, which is a bulk modulus of 212 GPa. Each 1% of volume changes a by 0.39%, b by 0.30% and c by 0.33%, and the angles too.", "The integral of the spin density's size, which is 0.67 μB per atom, changes by −0.83% when squeezed and by +0.72% when stretched, so d ln m/d ln V is 0.39. The net moment changes by −0.019 and +0.017 μB per formula unit."]}, "run_times": {"this_property": ["r²SCAN relaxation in a fixed cell, 9 runs (5 atoms, 1,296 k-points, spin-polarised): from 14 s (1 step) to 39 s (4 steps) on 16 vCPUs, summing to 4.4 min."]}}